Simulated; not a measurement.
{"formula": "KNa2YSi6O15", "space_group": "Imma", "property": "band gap", "method": {"name": "HSE06, without phonons or spin–orbit coupling, but for the values that name the coupling", "program": "dft"}, "notes": ["HSE06's band edges were sought on its k-mesh, at points where the ground state's bands lie at or near their edges, and where its own levels pointed to a narrower gap. So a place that symmetry doesn't fix is usually taken from those bands, and is only rough.", "Coordinates of k are in the reciprocal axes of the conventional cell."], "structure": {"cell": {"a": 8.567, "b": 14.973, "c": 10.611}, "sites": [["K", "4e", 0, 0.25, 0.1803], ["Na", "8g", 0.25, 0.508, 0.25], ["Y", "4a", 0, 0, 0], ["Si", "8h", 0, 0.15, 0.7154], ["Si", "16j", 0.1722, 0.1456, 0.4686], ["O", "4e", 0, 0.25, 0.7749], ["O", "8h", 0, 0.0724, 0.8163], ["O", "8h", 0, 0.1202, 0.408], ["O", "8i", 0.2043, 0.25, 0.429], ["O", "16j", 0.1526, 0.1391, 0.6218], ["O", "16j", 0.1906, 0.0862, 0.0847]], "relaxed_in": "r²SCAN", "starting_structure": "a calculated one from the Materials Project"}, "values": {"band_gap_eV": 6.71, "gap_type": "indirect", "valence_top_at": "near k = (0.46, 0, 0)", "conduction_bottom_at": "Γ", "least_direct_gap_eV": 6.86, "least_direct_gap_at": "near k = (0.11, 0, 0)", "band_gap_with_spin_orbit_eV": 6.71}, "ground_state": {"method": "r²SCAN", "program": "dft", "energy_above_hull_meV_per_atom": 0, "band_gap_eV": 5.6, "magnetic_order": "none"}, "notes_on_the_results": {"notes": ["Spin–orbit coupling doesn't change the gap in r²SCAN on this structure, and so is taken not to change HSE06's."], "on_the_method": {"known_error": "In our tests on 19 crystals other than halides to which it gave over 6 eV, HSE06 missed the measured gap, mostly an edge of absorption, by 0.65 eV on average, and was usually too narrow."}}, "run_times": {"this_property": ["HSE06 single point with band energies (50 atoms, 16 k-points, bands at 5 k-points): 37 s on 32 vCPUs (AMD EPYC).", "r²SCAN+SOC single point with band energies (50 atoms, 16 k-points, with a search for the band edges over many further k-points): 49 s on 16 vCPUs (AMD EPYC).", "Together these used 33 vCPU-minutes.", "Of these, the runs added for a study of the band edges with spin–orbit coupling (methods run: r²SCAN+SOC) used 13 vCPU-minutes.", "A calculation may also rest on runs that weren't added for it."]}}